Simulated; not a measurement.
{"formula": "Co2GaGe", "space_group": "P4/mmm", "property": "magnetocrystalline anisotropy and orbital moments", "method": {"name": "r²SCAN with spin–orbit coupling, in the projected form, by second variation, summed by tetrahedra, without the spins' canting", "program": "dft", "known_error": "On 20 ferromagnetic metals in our tests, given their measured structures and orders, it had the measured easy direction for 16 and the anisotropy constant within a factor of two for 10, but another order can reverse its sign. r²SCAN has no unique form for spins that can tilt. On 60 random magnets with small cells, in the DFT code but with smearing, older PAW data and coarser k-meshes, the spin–orbit part in its multicollinear form, which we trust less, differed from the projected form's by a median of 21%, and had the other sign for 6."}, "notes": ["The anisotropy is for 0 K, and includes the dipolar energy. We haven't tested the orbital moments against measurements.", "The remaining notes are on the crystal's structure and ground state.", "r²SCAN puts the magnetic metals Cr, Fe and Co too low in energy beside many of their compounds, so one that has been made can seem unstable, most of all where that element is among its competing phases.", "r²SCAN can give a metal moments that are too large, or that the real one lacks, and can choose the wrong order."], "caution": "Some of these results are doubtful; see the notes after them.", "values": {"anisotropy_constant_MJ_per_m3": 0.018, "anisotropy_energy_meV_per_magnetic_atom": 0.0026, "easy_axis": "c", "direction_is_clear_of_the_k_point_error": false, "spin_magnetisation_T": 0.36, "orbital_moments_μB": {"spins along c": {"Co": 0.026}, "spins along a": {"Co": 0.026}}}, "structure": {"cell": {"a": 4.051, "c": 2.872}, "sites": [["Co", "2e", 0, 0.5, 0.5], ["Ga", "1a", 0, 0, 0], ["Ge", "1c", 0.5, 0.5, 0]], "relaxed_in": "r²SCAN", "starting_structure": "a calculated one from the Alexandria database"}, "ground_state": {"method": "r²SCAN", "program": "dft", "energy_above_hull_meV_per_atom": 90, "magnetic_order": "ferromagnetic"}, "notes_on_the_results": {"notes": ["Spin–orbit coupling is added to the collinear state by second variation. In r²SCAN the spin moments within atomic spheres are Co 0.84 μB.", "The easy axis comes out as c. Spins at right angles to it, along a, cost 0.0026 meV per magnetic atom more, so K = 0.0176 MJ/m³, to within about 0.0398 from the k-points and how they are summed. K is too near its error, so which direction is easier isn't settled.", "In meV per magnetic atom, the energy along a less that along c is made of +0.0054 from spin–orbit coupling in second variation with smearing, −0.0028 from removing the smearing and +0.0000 from the dipolar fields between the atoms (without a sample's shape). Half the change in each element's spin–orbit energy is Co +0.0058, Ga +0.0009, Ge −0.0019. That splits what two elements cause together equally between them, and would add up to the first part if second order were exact. The shares leave out what removing the smearing adds, so they are at best a rough guide to which element causes the anisotropy.", "Orbital moments are means over a site's atoms, projected on orthogonalised (Löwdin) atomic orbitals, in second variation, and positive where parallel to the atom's spin.", "The anisotropy field 2|K|/M would be 0.122 T and the hardness 0.41, but no field, magnetic hardness or energy product is given as a value, since K's sign isn't settled.", "The dipolar part is summed over the spin density of the run without spin–orbit coupling. It leaves out each atom's field on itself, taking an atom to be all the points that lie nearest to it.", "In its projected form, r²SCAN sees the spin density only along the direction that is being tested, so a tilt of the spins away from that direction has no exchange field. Symmetry lets the spins cant when they lie along some of these directions. The projected form leaves out the energy of that canting, which can exceed the whole anisotropy, and reverse its sign.", "The finest k-mesh has 8,424 points. The directions' energies are summed on it by tetrahedra, which have no smearing but converge more slowly with the k-mesh. The density, the spin and orbital moments and the elements' shares have a Gaussian smearing of 0.1 eV. The PAW data and the cutoff, of 561 eV, are the defaults of the DFT code."]}, "run_times": {"this_property": ["r²SCAN single point (4 atoms, 1,053 k-points, spin-polarised): 12 s on 4 vCPUs (Intel Xeon).", "NumPy and SciPy, dipolar sum over the spin density: 1 s on 4 vCPUs (Intel Xeon).", "r²SCAN single point with force-theorem magnetic anisotropy, continued from the converged state (4 atoms, 1,053 k-points, 8,424-point k-mesh for the non-self-consistent bands, spin-polarised): 89 s on 4 vCPUs (Intel Xeon).", "Together these used 6.8 vCPU-minutes."]}}